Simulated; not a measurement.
{"formula": "La2UPuN4", "space_group": "P2/m", "property": "magnetic ground state among collinear orders", "method": {"name": "r²SCAN", "program": "dft", "known_error": "On compounds of Ce, Yb and the actinides in our tests, it told rightly whether a magnet has a net moment or is an antiferromagnet in 29 of 41, and gave moments to 30 of 43 that have no magnetic order."}, "notes": ["The moments are spins alone, and a site's is that within a sphere whose radius is about 0.4 of its atom's shortest bond.", "A label such as N2 counts that element's sites, in the structure's order.", "The values with spin–orbit coupling rest on a further run, with no atom moved and the spins started along c. All the others leave it out. A small change in an actinide's spin doesn't show that the coupling matters little.", "A partly filled 5f shell has several states in r²SCAN, and a calculation can end in one that is up to 0.1 eV per atom above the lowest, with another gap and another ranking of the magnetic orders. In our tests, r²SCAN's volumes for metals with moments on uranium, plutonium or americium ran from 6% too small to 15% too large. In our tests against measurement, r²SCAN bound U₂N₃ too strongly, by 0.12 to 0.15 eV per atom, though it had UN's formation energy right.", "The moments on uranium and plutonium are the spins alone, without the orbital moment, which opposes the spin and is usually as large or larger. The real moments on uranium and plutonium, and their order, may be quite different, and in many such metals they vanish. With five 5f electrons plutonium's real moment is about 1 μB at most, and with six it is zero, so a larger spin here doesn't mean a larger real moment.", "r²SCAN can give a metal moments that are too large, or that the real one lacks, and can choose the wrong order."], "caution": "Some of these results are doubtful; see the notes after them.", "structure": {"cell": {"a": 6.183, "b": 3.574, "c": 6.276, "beta": 108.94}, "sites": [["La", "1a", 0, 0, 0], ["La", "1e", 0.5, 0.5, 0], ["U", "1f", 0, 0.5, 0.5], ["Pu", "1g", 0.5, 0, 0.5], ["N", "2m", 0.2176, 0, 0.7039], ["N", "2n", 0.2394, 0.5, 0.2909]], "relaxed_in": "r²SCAN", "starting_structure": "a calculated one from the Alexandria database"}, "values": {"magnetic_order": "antiferromagnetic", "kind_of_order_is_decided_in_this_method": true, "net_moment_μB_per_formula_unit": 0.0, "site_moments_μB": {"U": [0.69, -0.69], "Pu": [4.21, -4.21], "N2": [0.06, -0.06]}, "with_spin_orbit": {"sizes_of_spin_moments_μB": {"U": 0.55, "Pu": 3.99}}, "without_it_on_the_same_k_points": {"sizes_of_spin_moments_μB": {"U": 0.7, "Pu": 4.21}}, "list_of_orders": [{"order": "the ground state's order (spins opposed in none of the Pu–Pu pairs at 3.57 Å, none at 6.18 Å and all at 6.27 Å)", "energy_meV_per_magnetic_atom": -16.0}, {"order": "parallel spins on Pu with U opposed", "energy_meV_per_magnetic_atom": 0}, {"order": "spins opposed in none of the Pu–Pu pairs at 3.57 Å, all at 6.18 Å and none at 6.27 Å", "energy_meV_per_magnetic_atom": 2.4}, {"order": "spins opposed in all of the Pu–Pu pairs at 3.57 Å, all at 6.18 Å and none at 6.27 Å (no moment on U)", "energy_meV_per_magnetic_atom": 43}]}, "ground_state": {"method": "r²SCAN", "program": "dft", "energy_above_hull_meV_per_atom": 0}, "notes_on_the_results": {"notes": ["By their coarse meshes of k-points, the list's energies can be several meV off.", "Spins are opposed in all of the Pu–U pairs at 3.57 Å and in none of the Pu–Pu pairs at 3.57 Å.", "This is the lowest state found from nine collinear starts. The list's distances and energies, per U or Pu atom, are from rougher runs with fewer k-points, on the structure relaxed from parallel spins. With the two compared states relaxed and with the full k-points, this state lies 18.6 meV per U or Pu atom below the state whose large Pu spins are parallel. The list leaves out further states, from +49 up.", "DFT can miss strong correlation in the 5f bands of uranium and plutonium, so the real states at the Fermi level may be quite different."]}}